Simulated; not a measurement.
{"formula": "BaC2", "space_group": "I4/mmm", "property": "the cohesive energy, and the share of it that comes from correlation", "method": {"name": "AFQMC on cohesion, starting from the crystal as relaxed in r²SCAN", "program": "Our DFT code; VASP 6.6.1", "as_run": ["Our DFT code calculated the energy by auxiliary-field quantum Monte Carlo (AFQMC) for the structure that r²SCAN relaxed, in a supercell of 15 atoms at one k-point, with a basis made from PBEsol's orbitals. VASP carried it to the infinite crystal by the random-phase approximation (RPA) on Hartree–Fock orbitals."], "by_quantity": ["cohesive energy: AFQMC"], "in_general": "Auxiliary-field quantum Monte Carlo (AFQMC), without a constraint, in a supercell of up to 168 electrons, carried to the infinite crystal by Hartree–Fock and the random-phase approximation (RPA). It leaves out vibrations and spin–orbit coupling. Our DFT code does the random walk, with harder atomic datasets than a ground state's, at their own cutoff. VASP gives Hartree–Fock and the RPA. Our own scripts choose the supercells, extrapolate in the basis and the k-mesh, and add the parts.", "caveats": ["The error is judged from tests against measurements, the walk's noise and the supercell's shape."]}, "notes": ["Our DFT code calculated the energy by auxiliary-field quantum Monte Carlo (AFQMC) for the structure that r²SCAN relaxed, in a supercell of 15 atoms at one k-point, with a basis made from PBEsol's orbitals. VASP carried it to the infinite crystal by the random-phase approximation (RPA) on Hartree–Fock orbitals.", "The error is judged from tests against measurements, the walk's noise and the supercell's shape. Much of it cancels between two forms of one formula, whose corrections have differed by about 0.02 eV per atom in our runs. The walk had 260 orbitals, and was carried to a complete basis by walking with more for each electron in a cell of 3 atoms."], "caution": "Some of these results are doubtful; see the notes after them.", "structure": {"cell": {"a": 4.378, "c": 7.243}, "sites": [["Ba", "2a", 0, 0, 0], ["C", "4e", 0, 0, 0.4134]], "relaxed_in": "r²SCAN", "starting_structure": "a calculated one from the Materials Project"}, "values": {"cohesive_energy_by_AFQMC_in_eV_per_atom": 5.78, "correction_by_AFQMC_to_the_cohesive_energy_in_eV_per_atom": -0.06, "share_of_the_cohesive_energy_that_comes_from_correlation_in_%": 29}, "notes_on_the_results": {"notes": ["Cohesive energy by AFQMC: 5.78 ± 0.06 eV per atom, from free atoms that are calculated in the same way, without zero-point motion.", "r²SCAN itself gives 5.84 eV per atom, so the correction by AFQMC is −0.06 ± 0.06.", "That correction is under twice its error, so it doesn't quite settle whether the two methods disagree.", "On the same structure, Hartree–Fock gives 4.12 eV per atom, and with the RPA's correlation on its orbitals it gives 5.46. The walk adds 0.32 to that, since at a complete basis the RPA overstates the free atoms' correlation more than the crystal's. So correlation gives 29 ± 1% of the cohesive energy."], "on_the_method": {"uncertainty_of_the_calculation": {"cohesive energy": "0.06 eV per atom"}}}, "run_times": {"this_calculation": ["Our DFT code, PBEsol ground state (3 atoms, 4×4×4 k-mesh): 2 s on 4 vCPUs (Intel Xeon).", "Our DFT code, free-projection AFQMC energy with its PBEsol orbitals (15 atoms, 1 k-point, 80 correlated electrons, 260 orbitals, statistical error of 0.9 meV per atom): 45 min on 32 vCPUs (Intel Xeon).", "Our DFT code, free-projection AFQMC energy with its PBEsol orbitals, 3 runs (3 atoms, 1 k-point, 16 correlated electrons): from 36 s (52 orbitals, statistical error of 1.1 meV per atom) to 6.0 min (184 orbitals, statistical error of 1.8 meV per atom) on 16 vCPUs (Intel Xeon), summing to 8.2 min."]}}